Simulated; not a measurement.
{"formula": "Ag2MgInF7", "space_group": "Imma", "property": "relaxed structure and formation energy", "method": {"name": "r²SCAN", "program": "dft", "known_error": "On oxides and halides in our tests, it missed measured formation enthalpies by 0.07 eV per atom and volumes by 1% on average. Its competing phases and elements may have used any of our builds. Put on one zero, their energies agreed within 0.13 meV per atom in nine of ten, but about one magnetic run in fifty ended in another state."}, "notes": ["A learned potential took the relaxation's first steps, and DFT finished it. No distortion of lower symmetry was looked for, except any that an order of spins or orbitals brings, so the crystal may be unstable against one.", "The hull is built from a list of measured and predicted phases of these elements, in the same method. Most of those were relaxed by a learned potential and then loosely by DFT, which in a few left the potential's cell as it was.", "In our tests the cohesive energies of 22 transition metals missed by 0.4 eV per atom on average, and a compound carries its elements' errors in proportion.", "A label such as Ag1 counts that element's sites, in the structure's order.", "Our list of phases has no other structure of this formula, so none was compared.", "r²SCAN puts Cu's and Ag's filled d levels too high, so such a compound's gap is typically 1 to 2 eV too narrow, and can close."], "values": {"formation_energy_eV_per_atom": -2.498, "energy_above_hull_meV_per_atom": 9, "cohesive_energy_eV_per_atom": 3.95, "band_gap_eV": 1.87, "gap_is_direct": false, "least_direct_gap_eV": 1.91, "density_g_per_cm3": 5.26, "volume_Å3_per_atom": 14.01, "magnetic_order": "none", "dimensions_of_bonding": 3, "is_polar": false, "nearest_neighbours_Å": {"Mg–F": 1.93, "In–F": 2.07, "Ag–F": 2.36}, "neighbours": {"Ag1": "6 F (2 at 2.36 and 4 at 2.58 Å) [2 more F at 3.01 Å]", "Ag2": "8 F (4 at 2.45 and 4 at 2.88 Å)", "Mg": "6 F (2 at 1.93 and 4 at 1.99 Å) [MgF₆ octahedron]", "In": "6 F (4 at 2.07 and 2 at 2.10 Å) [InF₆ octahedron, angles 83 to 97°]", "F1": "2 Mg at 1.93 Å (149° apart)", "F2": "1 In at 2.10 Å and 3 Ag (1 at 2.36 and 2 at 2.45 Å)", "F3": "1 Mg at 1.99 Å, 1 In at 2.07 Å and 2 Ag at 2.58 and 2.88 Å"}, "shortest_distances_of_other_pairs_Å": {"Ag–Ag": 3.73, "Ag–In": 3.73, "Mg–Mg": 3.73, "Ag–Mg": 3.78, "Mg–In": 3.78}, "lowest_mixture_of_other_formulas": [{"formula": "Ag2InF5", "space_group": "Pnma", "share_of_atoms": 0.727, "formation_energy_eV_per_atom": -2.009, "structure_is_from": "Alexandria"}, {"formula": "MgF2", "space_group": "P4_2/mnm", "share_of_atoms": 0.273, "formation_energy_eV_per_atom": -3.835, "structure_is_from": "the Materials Project"}], "energy_above_that_mixture_meV_per_atom": 9}, "structure": {"cell": {"a": 7.466, "b": 10.582, "c": 7.803}, "sites": [["Ag", "4a", 0, 0, 0], ["Ag", "4c", 0.25, 0.25, 0.25], ["Mg", "4d", 0.25, 0.25, 0.75], ["In", "4b", 0, 0, 0.5], ["F", "4e", 0, 0.25, 0.8153], ["F", "8h", 0, 0.1012, 0.269], ["F", "16j", 0.2073, 0.1191, 0.5709]], "relaxed_in": "r²SCAN", "before_relaxation": {"source": "a calculated one from the Materials Cloud three-dimensional crystals database, as copied in the data set Massive Atomic Diversity", "space_group": "Imma", "cell": {"a": 7.46, "b": 10.599, "c": 7.792}, "sites": [["Ag", "4a", 0, 0, 0], ["Ag", "4c", 0.25, 0.25, 0.25], ["Mg", "4d", 0.25, 0.25, 0.75], ["In", "4b", 0, 0, 0.5], ["F", "4e", 0, 0.25, 0.8137], ["F", "8h", 0, 0.1022, 0.2673], ["F", "16j", 0.2091, 0.1188, 0.5694]]}}, "notes_on_the_results": {"notes": ["Through its 6 F, Ag1 shares edges with 4 Ag and 2 In, and corners with 4 Mg and 2 In. Through its 8 F, Ag2 shares edges with 6 Ag, 2 Mg and 4 In. Through its 6 F, Mg shares edges with 2 Ag, and corners with 4 Ag, 2 Mg (Mg–F–Mg 149°) and 4 In. Through its 6 F, In shares edges with 6 Ag, and corners with 2 Ag and 4 Mg.", "The formation energy is relative to fcc Ag, hcp Mg, tetragonal In and F₂ molecules.", "No moments survive from a start with parallel spins.", "The band gap is indirect, from a point near k = (0.65, 0, 0) to Γ. The least direct gap lies at Γ. Here k is in the reciprocal axes of the conventional cell."]}, "run_times": {"relaxation_and_ground_state": ["The learned potential PET-MAD, first guess at the structure, which DFT may not use (22 atoms): 16 s on 4 vCPUs (AMD EPYC).", "r²SCAN single point, 2 runs (22 atoms): 11 s (3×3×3 k-mesh, spin-polarised) and 17 s (5×5×5 k-mesh) on 4 vCPUs (AMD EPYC).", "r²SCAN relaxation (22 atoms, 3×3×3 k-mesh, 5 steps): 15 s on 4 vCPUs (AMD EPYC).", "r²SCAN single point with band energies (22 atoms, 3×3×3 k-mesh, bands at 55 k-points): 8 s on 16 vCPUs (AMD EPYC).", "r²SCAN single point with band energies (22 atoms, 3×3×3 k-mesh, bands at 11 k-points): 12 s on 4 vCPUs (AMD EPYC).", "Together these used 6.9 vCPU-minutes."]}}